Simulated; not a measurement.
{"material": "YAg on 3C-SiC(001)", "family": "contacts to silicon carbide", "design": {"semiconductor": "3C-SiC", "face": "(001)", "contact": "YAg"}, "name": "YAg on 3C-SiC(001)", "semiconductor": "3C-SiC", "semiconductor_face": "(001)", "contact": "YAg", "contact_structure": "relaxed from COD 1509564", "contact_space_group": "Pm-3m", "spin": "none, so any magnetic order is left out", "terminating_element": null, "segregated_element": null, "method": "Periodic cells of alternating semiconductor and contact, each with two interfaces and its own orientation of the contact, which takes the strain. The learned potential PET-MAD chose each cell's endings and arrangement. Our DFT code then relaxed all but the semiconductor's middle in r²SCAN (PAW, 480 eV). A barrier joins r²SCAN's Fermi level to the bulk's HSE06 band edges through the electrostatic potential in that middle, with spin–orbit coupling in the valence edge. It and the interface energy are means of the cell's two interfaces. The interface energy is against the bulk semiconductor and the strained contact, whose strain energy is the learned potential's, at the chemical potentials given, which are in the middle of any range that is left free, and against the pure element for any added atoms. That with no reservoir has each cell at the potentials that favour it least, of those that the two crystals allow. A relaxation has settled once its forces are under 0.12 eV/Å and the next step promises under 0.03 eV, or once they are under 0.35 eV/Å and two steps have gained under 0.03 eV.", "check_against_measurements": {"summary": "This method failed its comparison with measurements on such contacts. Against 8 published barriers of cleanly laid or reacted contacts on bare 6H-SiC, it was 0.39 eV off (root mean square), and 0.18 eV too high on average. Seven more, on oxygen-covered 3C-SiC, were 0.71 eV too low. Over all 15, the difference between two contacts was 0.51 eV off, which is worse than the 0.41 eV of predicting none, and had the right sign in only 12 of 23 pairs that differ by 0.2 eV or more. Most compounds, and interface energies, are unchecked. The calculated gaps are 0.11 to 0.14 eV under the measured ones in Hara's thesis (Kyoto University). So these values are this method's, and aren't known to be a real contact's.", "properties": {}}, "notes": ["every interface is clean and at 0 K; the search lets the outer 3 to 4 Å of each crystal mix, which for a reactive metal can take up most or all of the contact, as that may be only 11 Å thick", "the search is short and can miss the lowest arrangement, and the barriers have no image lowering or band bending", "the k-mesh is shifted to leave out the zone's centre, so states at a band's very edge aren't sampled; a negative barrier means that the Fermi level lies in the band, and its size is rough", "VASP supplied the band edges' small steps from the k-mesh to the true extrema, and the spin–orbit shift"], "electron_barrier_eV": 0.44, "hole_barrier_eV": 1.78, "hse06_band_gap_eV": 2.22, "interface_energy_J_per_m2": 1.36, "interface_energy_with_no_reservoir_J_per_m2": 1.81, "values_are": "means over the cells", "cells_without_a_result": 0, "barrier_standard_error_eV": 0.16, "barrier_standard_error_is": "from the 0.27 eV by which such a contact's cells usually scatter", "chemical_potentials_against_the_elements_eV": {"Si": -0.36, "C": -0.36, "Y": -0.34, "Ag": -0.34}, "cells": [{"contact_face": "(110)", "contact_strains_percent": [4.0, -1.9], "area_angstrom2": 56.9, "formula": "C54Ag17Si60Y19", "electron_barrier_eV": 0.44, "hole_barrier_eV": 1.78, "interface_energy_J_per_m2": 1.47, "rough_electron_barriers_at_the_semiconductors_upper_and_lower_faces_from_the_field_in_its_middle_eV": [0.54, 0.33], "k_mesh": [4, 4, 1], "largest_force_eV_per_angstrom": 0.063, "relaxation_settled": true, "thickest_mixed_layer_angstrom": 0.0, "contact_atoms": 36, "contact_atoms_over_3.6_angstrom_from_the_semiconductors": 24, "structure_from_the_learned_potential": {"lattice_angstrom": [[6.157, 0.0, 0.0], [0.0, 9.236, 0.0], [-1.315, 3.268, 36.95]], "species": ["Ag", "Y", "Y", "Ag", "Y", "Ag", "Ag", "Y", "Y", "Ag", "Y", "Y", "Si", "Si", "Si", "Si", "Si", "Si", "C", "C", "C", "C", "C", "C", "Si", "Si", "Si", "Si", "Si", "Si", "C", "C", "C", "C", "C", "C", "Si", "Si", "Si", "Si", "Si", "Si", "C", "C", "C", "C", "C", "C", "Si", "Si", "Si", "Si", "Si", "Si", "C", "C", "C", "C", "C", "C", "Si", "Si", "Si", "Si", "Si", "Si", "C", "C", "C", "C", "C", "C", "Si", "Si", "Si", "Si", "Si", "Si", "C", "C", "C", "C", "C", "C", "Si", "Si", "Si", "Si", "Si", "Si", "C", "C", "C", "C", "C", "C", "Si", "Si", "Si", "Si", "Si", "Si", "C", "C", "C", "C", "C", "C", "Si", "Si", "Si", "Si", "Si", "Si", "C", "C", "C", "C", "C", "C", "Si", "Si", "Si", "Si", "Si", "Si", "Ag", "Y", "Ag", "Ag", "Y", "Y", "Y", "Y", "Y", "Ag", "Ag", "Ag", "Y", "Ag", "Y", "Ag", "Y", "Ag", "Y", "Ag", "Y", "Ag", "Y", "Ag"], "cartesian_positions_angstrom": [[2.833, 4.507, -15.316], [1.704, 1.249, -15.295], [4.052, 7.532, -15.293], [0.901, 7.526, -15.199], [5.931, 4.382, -15.129], [4.869, 1.372, -14.934], [3.013, 9.01, -12.943], [3.244, 2.83, -12.801], [1.998, 6.146, -12.728], [5.036, 6.062, -12.667], [6.088, 9.112, -12.227], [0.081, 3.224, -11.738], [4.26, 7.621, -10.394], [1.868, 1.525, -10.359], [4.327, 1.543, -10.339], [4.269, 4.68, -10.316], [1.802, 7.684, -10.302], [1.887, 4.66, -10.226], [4.607, 9.204, -9.326], [1.56, 0.006, -9.274], [4.634, 3.096, -9.272], [1.532, 3.071, -9.26], [4.579, 6.173, -9.222], [1.553, 6.176, -9.19], [6.153, 9.231, -8.227], [6.142, 6.165, -8.188], [6.156, 3.085, -8.179], [3.091, 9.227, -8.162], [3.088, 3.085, -8.155], [3.078, 6.172, -8.098], [6.152, 1.532, -7.117], [6.152, 7.711, -7.104], [6.152, 4.619, -7.094], [3.086, 1.538, -7.088], [3.077, 4.612, -7.06], [3.083, 7.716, -7.051], [1.534, 1.536, -5.999], [4.626, 1.538, -5.993], [1.529, 7.706, -5.989], [1.531, 4.616, -5.986], [4.628, 7.707, -5.982], [4.623, 4.615, -5.983], [1.535, 3.075, -4.906], [1.535, 6.161, -4.906], [1.535, 0.004, -4.903], [4.621, 3.076, -4.902], [4.621, 6.159, -4.903], [4.622, 0.006, -4.899], [3.079, 0.0, -3.81], [3.079, 3.079, -3.81], [3.079, 6.157, -3.81], [6.157, 0.0, -3.81], [6.157, 3.079, -3.81], [6.157, 6.157, -3.81], [3.079, 1.539, -2.721], [3.079, 4.618, -2.721], [3.079, 7.696, -2.721], [6.157, 1.539, -2.721], [6.157, 4.618, -2.721], [6.157, 7.696, -2.721], [4.618, 7.696, -1.633], [4.618, 1.539, -1.633], [4.618, 4.618, -1.633], [1.539, 7.696, -1.633], [1.539, 1.539, -1.633], [1.539, 4.618, -1.633], [4.618, 0.0, -0.544], [4.618, 3.079, -0.544], [4.618, 6.157, -0.544], [1.539, 0.0, -0.544], [1.539, 3.079, -0.544], [1.539, 6.157, -0.544], [0.0, 6.157, 0.544], [0.0, 0.0, 0.544], [0.0, 3.079, 0.544], [3.079, 6.157, 0.544], [3.079, 0.0, 0.544], [3.079, 3.079, 0.544], [0.0, 7.696, 1.633], [0.0, 1.539, 1.633], [0.0, 4.618, 1.633], [3.079, 7.696, 1.633], [3.079, 1.539, 1.633], [3.079, 4.618, 1.633], [1.539, 4.618, 2.721], [1.539, 7.696, 2.721], [1.539, 1.539, 2.721], [4.618, 4.618, 2.721], [4.618, 7.696, 2.721], [4.618, 1.539, 2.721], [1.539, 6.157, 3.81], [1.539, 0.0, 3.81], [1.539, 3.079, 3.81], [4.618, 6.157, 3.81], [4.618, 0.0, 3.81], [4.618, 3.079, 3.81], [3.083, 3.074, 4.896], [3.081, 6.159, 4.899], [3.082, -0.003, 4.901], [6.154, 3.077, 4.896], [6.155, 6.156, 4.9], [6.155, -0.007, 4.9], [3.081, 4.617, 5.981], [6.155, 1.534, 5.982], [3.087, 1.534, 5.992], [6.149, 4.618, 5.99], [6.154, 7.69, 6.005], [3.084, 7.697, 6.005], [1.534, 1.539, 7.056], [1.546, 4.609, 7.054], [4.631, 1.536, 7.08], [4.606, 4.612, 7.08], [1.54, 7.691, 7.087], [4.619, 7.692, 7.104], [1.54, 3.075, 8.127], [1.547, 6.138, 8.155], [1.534, 0.009, 8.156], [4.618, 3.074, 8.165], [4.59, 6.152, 8.201], [4.649, 9.231, 8.2], [0.014, 3.212, 9.24], [3.065, 2.942, 9.242], [0.006, 6.0, 9.246], [3.077, 0.144, 9.246], [3.038, 6.106, 9.307], [0.044, 0.034, 9.309], [1.541, 7.684, 11.29], [4.621, 7.689, 11.318], [5.683, 1.712, 11.336], [3.554, 4.432, 11.346], [2.479, 1.465, 11.704], [0.601, 4.671, 11.705], [2.641, 6.194, 14.069], [0.446, 9.168, 14.077], [4.62, 3.062, 14.07], [5.661, 6.197, 14.152], [3.578, 9.173, 14.152], [1.542, 3.07, 14.174], [4.611, 7.679, 16.682], [1.536, 7.668, 16.645], [0.528, 4.627, 16.632], [3.587, 4.628, 16.608], [2.564, 1.502, 16.628], [5.656, 1.53, 16.605], [2.58, 6.11, 19.263], [5.667, 6.197, 19.184], [4.612, 3.082, 19.128], [1.534, 3.054, 19.15], [0.49, 9.25, 19.199], [3.562, 9.14, 19.21]]}, "structure_relaxed_in_r2scan": {"lattice_angstrom": [[6.157, 0.0, 0.0], [0.0, 9.236, 0.0], [-1.279, 3.165, 36.97]], "species": ["Ag", "Y", "Y", "Ag", "Y", "Ag", "Ag", "Y", "Y", "Ag", "Y", "Y", "Si", "Si", "Si", "Si", "Si", "Si", "C", "C", "C", "C", "C", "C", "Si", "Si", "Si", "Si", "Si", "Si", "C", "C", "C", "C", "C", "C", "Si", "Si", "Si", "Si", "Si", "Si", "C", "C", "C", "C", "C", "C", "Si", "Si", "Si", "Si", "Si", "Si", "C", "C", "C", "C", "C", "C", "Si", "Si", "Si", "Si", "Si", "Si", "C", "C", "C", "C", "C", "C", "Si", "Si", "Si", "Si", "Si", "Si", "C", "C", "C", "C", "C", "C", "Si", "Si", "Si", "Si", "Si", "Si", "C", "C", "C", "C", "C", "C", "Si", "Si", "Si", "Si", "Si", "Si", "C", "C", "C", "C", "C", "C", "Si", "Si", "Si", "Si", "Si", "Si", "C", "C", "C", "C", "C", "C", "Si", "Si", "Si", "Si", "Si", "Si", "Ag", "Y", "Ag", "Ag", "Y", "Y", "Y", "Y", "Y", "Ag", "Ag", "Ag", "Y", "Ag", "Y", "Ag", "Y", "Ag", "Y", "Ag", "Y", "Ag", "Y", "Ag"], "cartesian_positions_angstrom": [[2.788, 4.579, -15.238], [1.666, 1.398, -15.354], [4.001, 7.661, -15.361], [0.847, 7.594, -15.149], [5.879, 4.503, -15.231], [4.846, 1.53, -14.882], [2.899, 9.158, -13.082], [3.256, 2.921, -12.672], [2.05, 6.244, -12.694], [5.092, 6.132, -12.75], [6.006, 9.09, -12.35], [0.104, 3.195, -11.991], [4.3, 7.605, -10.431], [1.818, 1.526, -10.376], [4.386, 1.552, -10.356], [4.356, 4.625, -10.342], [1.751, 7.709, -10.334], [1.857, 4.619, -10.278], [4.598, 9.203, -9.329], [1.576, 0.01, -9.264], [4.618, 3.069, -9.232], [1.544, 3.06, -9.25], [4.589, 6.148, -9.254], [1.558, 6.164, -9.235], [6.155, 9.228, -8.23], [6.147, 6.149, -8.209], [6.159, 3.073, -8.171], [3.094, 9.223, -8.156], [3.084, 3.069, -8.135], [3.083, 6.157, -8.13], [6.155, 1.521, -7.103], [6.158, 7.696, -7.114], [6.155, 4.618, -7.091], [3.086, 1.525, -7.068], [3.075, 4.611, -7.06], [3.086, 7.698, -7.062], [1.534, 1.527, -5.993], [4.628, 1.533, -5.988], [1.533, 7.697, -5.996], [1.53, 4.616, -5.987], [4.63, 7.697, -5.991], [4.624, 4.614, -5.986], [1.535, 3.073, -4.904], [1.536, 6.158, -4.902], [1.535, -0.004, -4.9], [4.622, 3.075, -4.9], [4.622, 6.157, -4.902], [4.623, -0.002, -4.899], [3.079, 0.0, -3.81], [3.079, 3.079, -3.81], [3.079, 6.157, -3.81], [6.157, 0.0, -3.81], [6.157, 3.079, -3.81], [6.157, 6.157, -3.81], [3.079, 1.539, -2.721], [3.079, 4.618, -2.721], [3.079, 7.696, -2.721], [6.157, 1.539, -2.721], [6.157, 4.618, -2.721], [6.157, 7.696, -2.721], [4.618, 7.696, -1.633], [4.618, 1.539, -1.633], [4.618, 4.618, -1.633], [1.539, 7.696, -1.633], [1.539, 1.539, -1.633], [1.539, 4.618, -1.633], [4.618, 0.0, -0.544], [4.618, 3.079, -0.544], [4.618, 6.157, -0.544], [1.539, 0.0, -0.544], [1.539, 3.079, -0.544], [1.539, 6.157, -0.544], [0.0, 6.157, 0.544], [0.0, 0.0, 0.544], [0.0, 3.079, 0.544], [3.079, 6.157, 0.544], [3.079, 0.0, 0.544], [3.079, 3.079, 0.544], [0.0, 7.696, 1.633], [0.0, 1.539, 1.633], [0.0, 4.618, 1.633], [3.079, 7.696, 1.633], [3.079, 1.539, 1.633], [3.079, 4.618, 1.633], [1.539, 4.618, 2.721], [1.539, 7.696, 2.721], [1.539, 1.539, 2.721], [4.618, 4.618, 2.721], [4.618, 7.696, 2.721], [4.618, 1.539, 2.721], [1.539, 6.157, 3.81], [1.539, 0.0, 3.81], [1.539, 3.079, 3.81], [4.618, 6.157, 3.81], [4.618, 0.0, 3.81], [4.618, 3.079, 3.81], [3.081, 3.076, 4.899], [3.079, 6.162, 4.901], [3.08, -0.003, 4.903], [6.155, 3.081, 4.899], [6.156, 6.16, 4.903], [6.156, -0.006, 4.902], [3.081, 4.621, 5.98], [6.155, 1.536, 5.98], [3.083, 1.534, 5.99], [6.153, 4.623, 5.991], [6.158, 7.694, 6.006], [3.078, 7.698, 6.006], [1.532, 1.542, 7.064], [1.547, 4.616, 7.064], [4.629, 1.544, 7.08], [4.607, 4.613, 7.08], [1.539, 7.696, 7.106], [4.618, 7.696, 7.099], [1.539, 3.078, 8.127], [1.544, 6.14, 8.181], [1.535, 0.017, 8.18], [4.618, 3.078, 8.164], [4.604, 6.156, 8.191], [4.631, 9.236, 8.19], [0.019, 3.204, 9.249], [3.06, 2.953, 9.249], [0.001, 5.976, 9.267], [3.078, 0.182, 9.267], [3.06, 6.119, 9.322], [0.019, 0.037, 9.319], [1.539, 7.695, 11.408], [4.617, 7.701, 11.309], [5.747, 1.673, 11.331], [3.473, 4.478, 11.336], [2.569, 1.503, 11.727], [0.486, 4.653, 11.732], [2.641, 6.183, 14.033], [0.437, 9.193, 14.046], [4.618, 3.063, 14.073], [5.67, 6.228, 14.22], [3.558, 9.133, 14.202], [1.54, 3.071, 14.192], [4.61, 7.689, 16.684], [1.536, 7.679, 16.608], [0.542, 4.634, 16.631], [3.603, 4.659, 16.597], [2.558, 1.495, 16.615], [5.653, 1.528, 16.62], [2.572, 6.118, 19.233], [5.656, 6.198, 19.116], [4.6, 3.107, 19.118], [1.513, 3.025, 19.086], [0.504, 9.249, 19.196], [3.582, 9.178, 19.146]]}}, {"contact_face": "(100)", "contact_strains_percent": [-5.0, -5.0], "area_angstrom2": 47.4, "formula": "C45Ag12Si50Y16", "electron_barrier_eV": 0.21, "hole_barrier_eV": 2.01, "interface_energy_J_per_m2": 1.23, "k_mesh": [4, 4, 1], "largest_force_eV_per_angstrom": 0.068, "relaxation_settled": true, "thickest_mixed_layer_angstrom": 0.0, "contact_atoms": 28, "contact_atoms_over_3.6_angstrom_from_the_semiconductors": 20, "structure_from_the_learned_potential": {"lattice_angstrom": [[3.079, 6.157, 0.0], [-6.157, 3.079, 0.0], [-1.536, -0.023, 35.876]], "species": ["Ag", "Ag", "Ag", "Ag", "Y", "Y", "Y", "Y", "Si", "Si", "Si", "Si", "Si", "C", "C", "C", "C", "C", "Si", "Si", "Si", "Si", "Si", "C", "C", "C", "C", "C", "Si", "Si", "Si", "Si", "Si", "C", "C", "C", "C", "C", "Si", "Si", "Si", "Si", "Si", "C", "C", "C", "C", "C", "Si", "Si", "Si", "Si", "Si", "C", "C", "C", "C", "C", "Si", "Si", "Si", "Si", "Si", "C", "C", "C", "C", "C", "Si", "Si", "Si", "Si", "Si", "C", "C", "C", "C", "C", "Si", "Si", "Si", "Si", "Si", "C", "C", "C", "C", "C", "Si", "Si", "Si", "Si", "Si", "C", "C", "C", "C", "C", "Si", "Si", "Si", "Si", "Si", "Y", "Y", "Y", "Y", "Ag", "Ag", "Ag", "Ag", "Y", "Y", "Y", "Y", "Ag", "Ag", "Ag", "Ag", "Y", "Y", "Y", "Y"], "cartesian_positions_angstrom": [[-4.616, 3.087, -14.946], [-0.006, 4.634, -14.754], [-1.539, 1.55, -14.644], [-3.064, 6.169, -14.438], [-3.258, 8.754, -12.71], [-2.887, 3.581, -12.717], [0.518, 2.945, -12.36], [-0.505, 6.299, -12.34], [-1.534, 1.546, -10.43], [-1.786, 7.806, -10.32], [-4.379, 4.515, -10.322], [1.76, 4.69, -10.309], [-1.761, 4.554, -10.309], [-1.538, 6.173, -9.337], [-4.622, 6.15, -9.335], [1.54, 6.208, -9.24], [-1.543, 3.039, -9.238], [-4.618, 3.083, -9.166], [-3.079, 6.16, -8.197], [-0.01, 6.168, -8.194], [0.008, 3.075, -8.193], [-3.073, 3.048, -8.125], [-0.007, 0.037, -8.126], [0.0, 4.621, -7.114], [-3.088, 7.694, -7.095], [-3.072, 4.626, -7.094], [-0.006, 7.675, -7.065], [0.003, 1.567, -7.066], [-1.534, 4.622, -5.998], [1.533, 4.618, -5.997], [-4.612, 4.628, -5.985], [-1.547, 7.69, -5.985], [-1.54, 1.542, -5.979], [-4.618, 3.08, -4.906], [1.539, 3.085, -4.902], [1.54, 6.155, -4.904], [-1.541, 3.085, -4.904], [-1.54, 6.154, -4.902], [0.0, 6.157, -3.81], [-3.079, 3.079, -3.81], [-3.079, 6.157, -3.81], [0.0, 0.0, -3.81], [0.0, 3.079, -3.81], [-3.079, 1.539, -2.721], [-3.079, 4.618, -2.721], [-3.079, 7.696, -2.721], [0.0, 1.539, -2.721], [0.0, 4.618, -2.721], [1.539, 4.618, -1.633], [-1.539, 1.539, -1.633], [-1.539, 4.618, -1.633], [-1.539, 7.696, -1.633], [-4.618, 4.618, -1.633], [1.539, 6.157, -0.544], [-1.539, 3.079, -0.544], [-1.539, 6.157, -0.544], [-4.618, 3.079, -0.544], [1.539, 3.079, -0.544], [-3.079, 6.157, 0.544], [0.0, 0.0, 0.544], [0.0, 3.079, 0.544], [0.0, 6.157, 0.544], [-3.079, 3.079, 0.544], [-3.079, 7.696, 1.633], [0.0, 1.539, 1.633], [0.0, 4.618, 1.633], [-3.079, 1.539, 1.633], [-3.079, 4.618, 1.633], [-1.539, 4.618, 2.721], [-1.539, 7.696, 2.721], [-4.618, 4.618, 2.721], [1.539, 4.618, 2.721], [-1.539, 1.539, 2.721], [-1.539, 6.157, 3.81], [-4.618, 3.079, 3.81], [1.539, 3.079, 3.81], [1.539, 6.157, 3.81], [-1.539, 3.079, 3.81], [-0.006, 3.083, 4.893], [-0.002, 6.162, 4.904], [-3.076, 3.07, 4.904], [-3.072, 6.149, 4.893], [0.0, -0.002, 4.888], [-0.022, 1.542, 5.972], [-3.056, 7.689, 5.973], [-3.074, 4.608, 5.999], [-0.005, 4.624, 6.0], [0.0, 7.694, 6.021], [1.572, 4.621, 7.033], [-4.65, 4.608, 7.034], [-1.531, 1.543, 7.098], [-1.546, 7.683, 7.1], [-1.54, 4.614, 7.103], [1.539, 3.076, 8.073], [1.584, 6.153, 8.147], [-4.661, 3.075, 8.145], [-1.529, 3.069, 8.242], [-1.551, 6.157, 8.244], [0.067, 5.926, 9.213], [-3.146, 3.299, 9.213], [0.105, 3.323, 9.225], [-3.185, 5.908, 9.228], [-3.077, 9.223, 9.332], [-1.404, 2.037, 11.243], [-1.676, 7.174, 11.256], [1.048, 4.788, 11.624], [-4.13, 4.421, 11.623], [-1.541, 4.612, 13.345], [-3.076, 9.222, 13.54], [-3.076, 1.532, 13.653], [-4.603, 6.149, 13.859], [0.76, 5.397, 15.484], [-2.278, 6.905, 15.44], [-0.785, 2.309, 15.425], [-3.827, 3.816, 15.487], [-3.064, 1.53, 17.415], [-6.156, 3.075, 17.39], [-1.531, 4.602, 17.408], [-4.617, 6.147, 17.351], [0.762, 5.36, 19.296], [-2.321, 6.896, 19.342], [-0.745, 2.316, 19.354], [-3.83, 3.849, 19.291]]}, "structure_relaxed_in_r2scan": {"lattice_angstrom": [[3.079, 6.157, 0.0], [-6.157, 3.079, 0.0], [-1.451, 0.23, 35.784]], "species": ["Ag", "Ag", "Ag", "Ag", "Y", "Y", "Y", "Y", "Si", "Si", "Si", "Si", "Si", "C", "C", "C", "C", "C", "Si", "Si", "Si", "Si", "Si", "C", "C", "C", "C", "C", "Si", "Si", "Si", "Si", "Si", "C", "C", "C", "C", "C", "Si", "Si", "Si", "Si", "Si", "C", "C", "C", "C", "C", "Si", "Si", "Si", "Si", "Si", "C", "C", "C", "C", "C", "Si", "Si", "Si", "Si", "Si", "C", "C", "C", "C", "C", "Si", "Si", "Si", "Si", "Si", "C", "C", "C", "C", "C", "Si", "Si", "Si", "Si", "Si", "C", "C", "C", "C", "C", "Si", "Si", "Si", "Si", "Si", "C", "C", "C", "C", "C", "Si", "Si", "Si", "Si", "Si", "Y", "Y", "Y", "Y", "Ag", "Ag", "Ag", "Ag", "Y", "Y", "Y", "Y", "Ag", "Ag", "Ag", "Ag", "Y", "Y", "Y", "Y"], "cartesian_positions_angstrom": [[-4.432, 2.439, -14.884], [-0.057, 4.638, -14.788], [-1.756, 1.331, -14.606], [-2.866, 6.187, -14.387], [-3.238, 8.772, -12.694], [-2.905, 3.681, -12.754], [0.524, 2.959, -12.356], [-0.5, 6.343, -12.33], [-1.509, 1.547, -10.435], [-1.765, 7.815, -10.326], [-4.418, 4.515, -10.34], [1.765, 4.69, -10.32], [-1.764, 4.559, -10.329], [-1.535, 6.172, -9.328], [-4.623, 6.152, -9.327], [1.542, 6.197, -9.23], [-1.542, 3.053, -9.234], [-4.62, 3.089, -9.159], [-3.079, 6.161, -8.199], [-0.006, 6.167, -8.193], [0.005, 3.081, -8.193], [-3.07, 3.053, -8.132], [-0.009, 0.037, -8.126], [-0.0, 4.623, -7.102], [-3.086, 7.694, -7.086], [-3.071, 4.628, -7.086], [-0.004, 7.68, -7.062], [0.004, 1.567, -7.06], [-1.534, 4.623, -5.996], [1.533, 4.618, -5.996], [-4.612, 4.627, -5.985], [-1.545, 7.692, -5.986], [-1.54, 1.543, -5.98], [-4.618, 3.08, -4.902], [1.539, 3.084, -4.898], [1.541, 6.156, -4.9], [-1.542, 3.084, -4.9], [-1.539, 6.156, -4.898], [0.0, 6.157, -3.81], [-3.079, 3.079, -3.81], [-3.079, 6.157, -3.81], [0.0, 0.0, -3.81], [0.0, 3.079, -3.81], [-3.079, 1.539, -2.721], [-3.079, 4.618, -2.721], [-3.079, 7.696, -2.721], [0.0, 1.539, -2.721], [0.0, 4.618, -2.721], [1.539, 4.618, -1.633], [-1.539, 1.539, -1.633], [-1.539, 4.618, -1.633], [-1.539, 7.696, -1.633], [-4.618, 4.618, -1.633], [1.539, 6.157, -0.544], [-1.539, 3.079, -0.544], [-1.539, 6.157, -0.544], [-4.618, 3.079, -0.544], [1.539, 3.079, -0.544], [-3.079, 6.157, 0.544], [0.0, 0.0, 0.544], [0.0, 3.079, 0.544], [0.0, 6.157, 0.544], [-3.079, 3.079, 0.544], [-3.079, 7.696, 1.633], [0.0, 1.539, 1.633], [0.0, 4.618, 1.633], [-3.079, 1.539, 1.633], [-3.079, 4.618, 1.633], [-1.539, 4.618, 2.721], [-1.539, 7.696, 2.721], [-4.618, 4.618, 2.721], [1.539, 4.618, 2.721], [-1.539, 1.539, 2.721], [-1.539, 6.157, 3.81], [-4.618, 3.079, 3.81], [1.539, 3.079, 3.81], [1.539, 6.157, 3.81], [-1.539, 3.079, 3.81], [-0.008, 3.083, 4.897], [-0.004, 6.162, 4.905], [-3.079, 3.072, 4.906], [-3.076, 6.151, 4.897], [-0.003, -0.002, 4.893], [-0.03, 1.542, 5.971], [-3.066, 7.689, 5.974], [-3.08, 4.609, 5.997], [-0.012, 4.625, 5.998], [-0.006, 7.694, 6.012], [1.561, 4.625, 7.046], [-4.659, 4.607, 7.039], [-1.544, 1.543, 7.106], [-1.552, 7.686, 7.102], [-1.547, 4.614, 7.11], [1.521, 3.074, 8.074], [1.559, 6.154, 8.151], [-4.663, 3.077, 8.136], [-1.54, 3.07, 8.241], [-1.56, 6.157, 8.237], [0.049, 5.932, 9.246], [-3.161, 3.298, 9.232], [0.094, 3.281, 9.257], [-3.202, 5.928, 9.234], [-3.087, 9.249, 9.346], [-1.445, 2.034, 11.255], [-1.767, 7.189, 11.254], [0.878, 4.779, 11.693], [-4.185, 4.448, 11.6], [-1.643, 4.824, 13.315], [-2.949, 8.994, 13.535], [-3.182, 1.467, 13.685], [-4.087, 6.308, 13.831], [0.854, 5.445, 15.516], [-2.155, 6.931, 15.75], [-0.589, 2.364, 14.961], [-3.702, 3.825, 15.502], [-2.645, 1.648, 17.404], [-6.132, 3.376, 17.307], [-1.304, 4.294, 17.374], [-4.786, 6.061, 17.328], [0.858, 5.406, 19.205], [-2.216, 6.895, 18.962], [-0.567, 2.262, 19.743], [-3.694, 3.846, 19.182]]}}, {"contact_face": "(210)", "contact_strains_percent": [4.0, -6.9], "area_angstrom2": 56.9, "formula": "C60Ag13Si65Y16", "electron_barrier_eV": 0.67, "hole_barrier_eV": 1.55, "interface_energy_J_per_m2": 1.4, "rough_electron_barriers_at_the_semiconductors_upper_and_lower_faces_from_the_field_in_its_middle_eV": [0.25, 1.1], "k_mesh": [4, 4, 1], "largest_force_eV_per_angstrom": 0.082, "relaxation_settled": true, "thickest_mixed_layer_angstrom": 0.4, "contact_atoms": 29, "contact_atoms_over_3.6_angstrom_from_the_semiconductors": 16, "structure_from_the_learned_potential": {"lattice_angstrom": [[3.079, 6.157, 0.0], [-6.157, 6.157, 0.0], [-0.506, -3.156, 35.816]], "species": ["Ag", "Ag", "Y", "Y", "Ag", "Ag", "Y", "Y", "Si", "Si", "Si", "Si", "C", "C", "C", "C", "C", "C", "Si", "Si", "Si", "Si", "Si", "Si", "C", "C", "C", "C", "C", "C", "Si", "Si", "Si", "Si", "Si", "Si", "C", "C", "C", "C", "C", "C", "Si", "Si", "Si", "Si", "Si", "Si", "C", "C", "C", "C", "C", "C", "Si", "Si", "Si", "Si", "Si", "Si", "C", "C", "C", "C", "C", "C", "Si", "Si", "Si", "Si", "Si", "Si", "C", "C", "C", "C", "C", "C", "Si", "Si", "Si", "Si", "Si", "Si", "C", "C", "C", "C", "C", "C", "Si", "Si", "Si", "Si", "Si", "Si", "C", "C", "C", "C", "C", "C", "Si", "Si", "Si", "Si", "Si", "Si", "C", "C", "C", "C", "C", "C", "Si", "Si", "Si", "Si", "Si", "Si", "C", "C", "C", "C", "C", "C", "Si", "Si", "Si", "Si", "Si", "Si", "Y", "Y", "Si", "Ag", "Y", "Y", "Ag", "Ag", "Y", "Y", "Ag", "Ag", "Y", "Y", "Ag", "Ag", "Y", "Y", "Ag", "Ag", "Y", "Y"], "cartesian_positions_angstrom": [[-5.062, 5.675, -13.565], [-3.496, 8.588, -13.814], [-1.77, 6.206, -12.922], [-0.56, 9.343, -12.675], [1.526, 7.115, -12.675], [-0.5, 3.616, -12.539], [-4.805, 7.591, -10.978], [1.912, 4.734, -10.914], [-1.323, 7.692, -10.292], [-1.744, 4.584, -10.321], [-4.275, 4.63, -10.283], [1.181, 7.739, -10.257], [-4.614, 9.23, -9.346], [-1.537, 6.141, -9.248], [-1.539, 9.235, -9.239], [-4.618, 6.097, -9.229], [-1.551, 3.097, -9.218], [1.533, 6.243, -9.224], [0.071, 3.08, -8.241], [-3.15, 9.243, -8.232], [-3.101, 6.18, -8.165], [0.027, 6.134, -8.166], [-6.161, 6.17, -8.176], [-3.079, 3.087, -8.107], [-3.083, 7.716, -7.087], [0.008, 4.6, -7.086], [0.013, 1.554, -7.088], [-3.092, 10.776, -7.088], [-3.072, 4.638, -7.059], [-0.011, 7.685, -7.064], [-1.53, 1.54, -5.995], [-4.619, 7.704, -5.992], [1.54, 4.614, -5.991], [-1.551, 10.781, -5.993], [-1.528, 4.618, -5.988], [-1.548, 7.702, -5.988], [-1.537, 3.078, -4.898], [-1.539, 6.16, -4.896], [-1.543, 9.241, -4.897], [-4.62, 6.162, -4.898], [1.54, 3.079, -4.893], [1.54, 6.157, -4.899], [3.079, 6.157, -3.81], [0.0, 3.079, -3.81], [0.0, 6.157, -3.81], [0.0, 9.236, -3.81], [-3.079, 6.157, -3.81], [-3.079, 9.236, -3.81], [0.0, 1.539, -2.721], [0.0, 4.618, -2.721], [0.0, 7.696, -2.721], [-3.079, 4.618, -2.721], [-3.079, 7.696, -2.721], [-3.079, 10.775, -2.721], [-1.539, 10.775, -1.633], [-4.618, 7.696, -1.633], [1.539, 4.618, -1.633], [1.539, 7.696, -1.633], [-1.539, 4.618, -1.633], [-1.539, 7.696, -1.633], [-4.618, 6.157, -0.544], [1.539, 3.079, -0.544], [1.539, 6.157, -0.544], [-1.539, 3.079, -0.544], [-1.539, 6.157, -0.544], [-1.539, 9.236, -0.544], [0.0, 9.236, 0.544], [-3.079, 6.157, 0.544], [-3.079, 9.236, 0.544], [3.079, 6.157, 0.544], [0.0, 3.079, 0.544], [0.0, 6.157, 0.544], [-3.079, 4.618, 1.633], [-3.079, 7.696, 1.633], [-3.079, 10.775, 1.633], [0.0, 1.539, 1.633], [0.0, 4.618, 1.633], [0.0, 7.696, 1.633], [1.539, 7.696, 2.721], [-1.539, 4.618, 2.721], [-1.539, 7.696, 2.721], [-1.539, 10.775, 2.721], [-4.618, 7.696, 2.721], [1.539, 4.618, 2.721], [-1.539, 3.079, 3.81], [-1.539, 6.157, 3.81], [-1.539, 9.236, 3.81], [-4.618, 6.157, 3.81], [1.539, 3.079, 3.81], [1.539, 6.157, 3.81], [3.078, 6.156, 4.899], [0.0, 3.076, 4.894], [0.0, 6.154, 4.898], [0.0, 9.234, 4.894], [-3.077, 6.156, 4.899], [-3.078, 9.235, 4.896], [0.001, 7.699, 5.99], [-3.075, 4.612, 5.992], [0.001, 4.61, 5.991], [-0.002, 1.542, 5.993], [-3.076, 7.699, 5.993], [-3.081, 10.77, 5.993], [-1.539, 10.762, 7.071], [-4.617, 7.704, 7.072], [-1.534, 4.6, 7.076], [-1.534, 7.694, 7.077], [-1.543, 1.547, 7.078], [1.536, 4.614, 7.08], [-4.619, 6.153, 8.146], [-1.527, 6.137, 8.158], [1.529, 6.168, 8.167], [-1.528, 9.23, 8.188], [1.533, 3.08, 8.191], [-1.539, 3.072, 8.206], [-3.078, 6.133, 9.208], [0.002, 0.014, 9.219], [-0.004, 6.149, 9.26], [-3.073, 9.229, 9.267], [0.003, 3.084, 9.291], [-0.0, 9.218, 9.292], [-3.054, 7.655, 10.277], [-3.097, 10.797, 10.299], [-3.076, 4.604, 10.368], [0.005, 1.545, 10.375], [0.01, 4.613, 10.394], [-0.023, 7.688, 10.394], [-4.666, 4.962, 11.31], [-4.541, 7.388, 11.349], [-1.545, 4.952, 11.446], [1.593, 4.918, 11.428], [-1.604, 7.368, 11.431], [1.534, 7.358, 11.43], [0.091, 3.046, 12.918], [-0.169, 9.274, 12.95], [-4.514, 5.959, 13.445], [-3.143, 8.68, 13.502], [1.861, 6.105, 14.106], [-1.618, 6.034, 14.279], [-2.014, 2.498, 15.572], [0.616, 3.836, 15.689], [-4.315, 7.351, 16.055], [-2.097, 10.25, 15.986], [-2.389, 4.992, 17.12], [-1.252, 7.716, 16.973], [-0.704, 2.661, 18.197], [0.858, 5.838, 17.737], [-5.281, 6.041, 18.557], [-3.787, 9.226, 18.376], [-0.754, 9.669, 19.525], [-2.407, 6.701, 19.597], [0.628, 7.218, 20.584], [-0.661, 4.446, 20.625], [2.411, 4.837, 20.804], [0.758, 1.76, 21.127]]}, "structure_relaxed_in_r2scan": {"lattice_angstrom": [[3.079, 6.157, 0.0], [-6.157, 6.157, 0.0], [-0.536, -3.238, 35.804]], "species": ["Ag", "Ag", "Y", "Y", "Ag", "Ag", "Y", "Y", "Si", "Si", "Si", "Si", "C", "C", "C", "C", "C", "C", "Si", "Si", "Si", "Si", "Si", "Si", "C", "C", "C", "C", "C", "C", "Si", "Si", "Si", "Si", "Si", "Si", "C", "C", "C", "C", "C", "C", "Si", "Si", "Si", "Si", "Si", "Si", "C", "C", "C", "C", "C", "C", "Si", "Si", "Si", "Si", "Si", "Si", "C", "C", "C", "C", "C", "C", "Si", "Si", "Si", "Si", "Si", "Si", "C", "C", "C", "C", "C", "C", "Si", "Si", "Si", "Si", "Si", "Si", "C", "C", "C", "C", "C", "C", "Si", "Si", "Si", "Si", "Si", "Si", "C", "C", "C", "C", "C", "C", "Si", "Si", "Si", "Si", "Si", "Si", "C", "C", "C", "C", "C", "C", "Si", "Si", "Si", "Si", "Si", "Si", "C", "C", "C", "C", "C", "C", "Si", "Si", "Si", "Si", "Si", "Si", "Y", "Y", "Si", "Ag", "Y", "Y", "Ag", "Ag", "Y", "Y", "Ag", "Ag", "Y", "Y", "Ag", "Ag", "Y", "Y", "Ag", "Ag", "Y", "Y"], "cartesian_positions_angstrom": [[-4.852, 5.792, -13.684], [-3.546, 8.556, -13.719], [-1.694, 6.213, -12.946], [-0.569, 9.397, -12.581], [1.592, 7.167, -12.671], [-0.446, 3.659, -12.556], [-4.846, 7.551, -10.971], [1.977, 4.719, -10.887], [-1.35, 7.676, -10.296], [-1.73, 4.592, -10.336], [-4.298, 4.627, -10.249], [1.21, 7.731, -10.268], [-4.611, 9.213, -9.347], [-1.546, 6.136, -9.242], [-1.523, 9.211, -9.231], [-4.614, 6.09, -9.206], [-1.558, 3.1, -9.231], [1.516, 6.235, -9.224], [0.061, 3.074, -8.237], [-3.142, 9.233, -8.224], [-3.098, 6.176, -8.146], [0.015, 6.127, -8.155], [-6.169, 6.166, -8.165], [-3.074, 3.079, -8.101], [-3.08, 7.712, -7.077], [0.005, 4.594, -7.081], [0.007, 1.551, -7.085], [-3.091, 10.767, -7.086], [-3.072, 4.629, -7.051], [-0.011, 7.68, -7.055], [-1.53, 1.536, -5.991], [-4.623, 7.703, -5.992], [1.54, 4.609, -5.992], [-1.553, 10.776, -5.991], [-1.528, 4.612, -5.983], [-1.548, 7.7, -5.982], [-1.538, 3.074, -4.894], [-1.539, 6.156, -4.895], [-1.542, 9.239, -4.894], [-4.62, 6.16, -4.898], [1.539, 3.077, -4.891], [1.541, 6.153, -4.898], [3.079, 6.157, -3.81], [0.0, 3.079, -3.81], [0.0, 6.157, -3.81], [0.0, 9.236, -3.81], [-3.079, 6.157, -3.81], [-3.079, 9.236, -3.81], [0.0, 1.539, -2.721], [0.0, 4.618, -2.721], [0.0, 7.696, -2.721], [-3.079, 4.618, -2.721], [-3.079, 7.696, -2.721], [-3.079, 10.775, -2.721], [-1.539, 10.775, -1.633], [-4.618, 7.696, -1.633], [1.539, 4.618, -1.633], [1.539, 7.696, -1.633], [-1.539, 4.618, -1.633], [-1.539, 7.696, -1.633], [-4.618, 6.157, -0.544], [1.539, 3.079, -0.544], [1.539, 6.157, -0.544], [-1.539, 3.079, -0.544], [-1.539, 6.157, -0.544], [-1.539, 9.236, -0.544], [0.0, 9.236, 0.544], [-3.079, 6.157, 0.544], [-3.079, 9.236, 0.544], [3.079, 6.157, 0.544], [0.0, 3.079, 0.544], [0.0, 6.157, 0.544], [-3.079, 4.618, 1.633], [-3.079, 7.696, 1.633], [-3.079, 10.775, 1.633], [0.0, 1.539, 1.633], [0.0, 4.618, 1.633], [0.0, 7.696, 1.633], [1.539, 7.696, 2.721], [-1.539, 4.618, 2.721], [-1.539, 7.696, 2.721], [-1.539, 10.775, 2.721], [-4.618, 7.696, 2.721], [1.539, 4.618, 2.721], [-1.539, 3.079, 3.81], [-1.539, 6.157, 3.81], [-1.539, 9.236, 3.81], [-4.618, 6.157, 3.81], [1.539, 3.079, 3.81], [1.539, 6.157, 3.81], [3.078, 6.158, 4.898], [0.001, 3.078, 4.892], [0.001, 6.157, 4.897], [0.0, 9.237, 4.891], [-3.078, 6.158, 4.897], [-3.078, 9.236, 4.893], [0.002, 7.704, 5.986], [-3.075, 4.615, 5.986], [0.003, 4.611, 5.985], [-0.0, 1.545, 5.99], [-3.076, 7.702, 5.99], [-3.079, 10.771, 5.988], [-1.537, 10.768, 7.068], [-4.616, 7.708, 7.073], [-1.533, 4.606, 7.068], [-1.533, 7.703, 7.073], [-1.541, 1.551, 7.075], [1.538, 4.614, 7.075], [-4.618, 6.158, 8.142], [-1.525, 6.145, 8.14], [1.532, 6.166, 8.152], [-1.527, 9.239, 8.179], [1.538, 3.084, 8.187], [-1.539, 3.082, 8.19], [-3.067, 6.146, 9.196], [-0.003, 0.015, 9.213], [-0.002, 6.155, 9.242], [-3.066, 9.239, 9.263], [-0.002, 3.093, 9.287], [0.004, 9.231, 9.29], [-3.04, 7.662, 10.27], [-3.093, 10.805, 10.305], [-3.065, 4.63, 10.36], [-0.008, 1.544, 10.357], [0.007, 4.631, 10.379], [-0.012, 7.684, 10.368], [-4.658, 4.951, 11.336], [-4.546, 7.454, 11.332], [-1.531, 4.956, 11.474], [1.583, 4.887, 11.448], [-1.58, 7.399, 11.45], [1.519, 7.384, 11.45], [0.106, 3.0, 13.016], [-0.174, 9.324, 13.077], [-4.54, 6.062, 13.409], [-3.123, 8.76, 13.427], [1.798, 6.066, 14.106], [-1.63, 6.141, 14.241], [-2.112, 2.391, 15.682], [0.325, 3.906, 15.759], [-4.442, 7.386, 16.037], [-2.149, 10.176, 16.073], [-2.449, 4.98, 17.027], [-1.319, 7.616, 17.013], [-0.718, 2.73, 18.312], [0.983, 5.84, 17.733], [-5.236, 6.027, 18.513], [-3.77, 9.085, 18.447], [-0.783, 9.59, 19.537], [-2.398, 6.543, 19.589], [0.545, 7.157, 20.634], [-0.556, 4.446, 20.72], [2.42, 4.85, 20.777], [0.852, 1.737, 21.115]]}}], "notes_on_the_results": {"notes": ["the search could add or remove atoms at the chemical potentials given, as if from a reservoir, and the interface energy includes what that gained; had the two crystals been their only source, with pure elements left over, the same cells would give 1.81 J/m², or less if those elements reacted in turn"]}, "run_times": ["structure search with the learned potential PET-MAD, 3 runs (123 to 154 atoms): 475 to 703 s each on 16 vCPUs (AMD EPYC, Intel Xeon).", "r²SCAN relaxation in our DFT code, 3 runs (123 to 154 atoms): 124 to 169 s each on 16 vCPUs (AMD EPYC).", "r²SCAN single point in our DFT code (150 atoms): 282 s on 16 vCPUs (AMD EPYC).", "r²SCAN single point in our DFT code, 2 runs (123 to 154 atoms): 66 to 243 s each on 16 vCPUs (AMD EPYC, Intel Xeon)."]}